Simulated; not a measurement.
{"formula": "Ag3VO4", "space_group": "C2/c", "property": "infrared spectrum", "method": {"name": "r²SCAN, from the harmonic vibrations at Γ and the Born charges", "program": "dft", "known_error": "In our tests of r²SCAN on 200 measured infrared and Raman lines of 41 crystals, half of the frequencies were within 1.6% and nine in ten within 7%, soft ones worst, but no intensity was compared with a measurement."}, "notes": ["By symmetry, the optical modes are 10Ag + 11Bg, seen in Raman spectra alone; and 12Au + 12Bu, seen in infrared spectra alone.", "Only a few kinds of bond are examined in naming a mode's motion, so it may also stretch others.", "The lines are at their harmonic, transverse frequencies. Stability away from Γ wasn't calculated. Intensities are areas, averaged over directions and for a mole of the formula as it's written. A relative one has the largest as 100, and is null where symmetry forbids the line. Brackets give the direction of the field that is absorbed. Only the main shares of the kinetic energy are given.", "The remaining notes are on the crystal's structure and ground state.", "r²SCAN puts Cu's and Ag's filled d levels too high, so such a compound's gap is typically 0.8 to 1.5 eV too narrow, and can close."], "caution": "Some of these results are doubtful; see the notes after them.", "values": {"infrared_active_lines": 24, "strongest_line_cm-1": 744, "its_intensity_km_per_mol": 1691, "total_intensity_km_per_mol": 4834, "highest_polar_longitudinal_frequency_cm-1": 827, "lines": [{"frequency_cm-1": 39, "symmetry": "Au (∥ b)", "relative_intensity": 0, "raman_active": false, "kinetic_energy": "Ag 97%"}, {"frequency_cm-1": 40, "symmetry": "Ag", "relative_intensity": null, "raman_active": true, "kinetic_energy": "O 52%, V 25%, Ag 22%", "motion": "shifts VO₄ groups"}, {"frequency_cm-1": 44, "symmetry": "Bu (⊥ b)", "relative_intensity": 0, "raman_active": false, "kinetic_energy": "Ag 91%"}, {"frequency_cm-1": 55, "symmetry": "Bg", "relative_intensity": null, "raman_active": true, "kinetic_energy": "Ag 74%, O 15%"}, {"frequency_cm-1": 63, "symmetry": "Au (∥ b)", "relative_intensity": 0, "raman_active": false, "kinetic_energy": "Ag 95%"}, {"frequency_cm-1": 66, "symmetry": "Bu (⊥ b)", "relative_intensity": 0, "raman_active": false, "kinetic_energy": "Ag 97%"}, {"frequency_cm-1": 70, "symmetry": "Bu (⊥ b)", "relative_intensity": 0, "raman_active": false, "kinetic_energy": "Ag 89%"}, {"frequency_cm-1": 73, "symmetry": "Au (∥ b)", "relative_intensity": 0, "raman_active": false, "kinetic_energy": "Ag 92%"}, {"frequency_cm-1": 80, "symmetry": "Ag", "relative_intensity": null, "raman_active": true, "kinetic_energy": "Ag 82%"}, {"frequency_cm-1": 81, "symmetry": "Bg", "relative_intensity": null, "raman_active": true, "kinetic_energy": "Ag 81%, O 17%"}, {"frequency_cm-1": 99, "symmetry": "Bg", "relative_intensity": null, "raman_active": true, "kinetic_energy": "Ag 68%, O 18%"}, {"frequency_cm-1": 100, "symmetry": "Au (∥ b)", "relative_intensity": 0, "raman_active": false, "kinetic_energy": "Ag 94%"}, {"frequency_cm-1": 104, "symmetry": "Ag", "relative_intensity": null, "raman_active": true, "kinetic_energy": "Ag 74%, O 21%"}, {"frequency_cm-1": 114, "symmetry": "Au (∥ b)", "relative_intensity": 1, "raman_active": false, "kinetic_energy": "Ag 85%"}, {"frequency_cm-1": 115, "symmetry": "Bu (⊥ b)", "relative_intensity": 0, "raman_active": false, "kinetic_energy": "Ag 91%"}, {"frequency_cm-1": 118, "symmetry": "Ag", "relative_intensity": null, "raman_active": true, "kinetic_energy": "Ag 93%"}, {"frequency_cm-1": 136, "symmetry": "Bu (⊥ b)", "relative_intensity": 8, "raman_active": false, "kinetic_energy": "O 38%, Ag 32%, V 30%", "motion": "shifts VO₄ groups"}, {"frequency_cm-1": 138, "symmetry": "Bg", "relative_intensity": null, "raman_active": true, "kinetic_energy": "Ag 50%, O 29%, V 21%"}, {"frequency_cm-1": 184, "symmetry": "Au (∥ b)", "relative_intensity": 5, "raman_active": false, "kinetic_energy": "Ag 36%, V 35%, O 30%"}, {"frequency_cm-1": 196, "symmetry": "Bg", "relative_intensity": null, "raman_active": true, "kinetic_energy": "O 62%, V 34%", "motion": "shifts VO₄ groups"}, {"frequency_cm-1": 203, "symmetry": "Bu (⊥ b)", "relative_intensity": 2, "raman_active": false, "kinetic_energy": "O 72%, Ag 16%", "motion": "turns VO₄ groups"}, {"frequency_cm-1": 205, "symmetry": "Ag", "relative_intensity": null, "raman_active": true, "kinetic_energy": "O 76%, Ag 19%", "motion": "stretches Ag–O"}, {"frequency_cm-1": 218, "symmetry": "Au (∥ b)", "relative_intensity": 0, "raman_active": false, "kinetic_energy": "O 83%, Ag 16%", "motion": "turns VO₄ groups"}, {"frequency_cm-1": 220, "symmetry": "Bu (⊥ b)", "relative_intensity": 2, "raman_active": false, "kinetic_energy": "O 50%, V 31%, Ag 19%"}, {"frequency_cm-1": 227, "symmetry": "Bg", "relative_intensity": null, "raman_active": true, "kinetic_energy": "O 67%, V 31%", "motion": "stretches Ag–O"}, {"frequency_cm-1": 279, "symmetry": "Bu (⊥ b)", "relative_intensity": 0, "raman_active": false, "kinetic_energy": "O 90%", "motion": "turns VO₄ groups"}, {"frequency_cm-1": 280, "symmetry": "Bg", "relative_intensity": null, "raman_active": true, "kinetic_energy": "O 81%", "motion": "bends VO₄ groups"}, {"frequency_cm-1": 318, "symmetry": "Ag", "relative_intensity": null, "raman_active": true, "kinetic_energy": "O 90%", "motion": "bends VO₄ groups"}, {"frequency_cm-1": 322, "symmetry": "Bg", "relative_intensity": null, "raman_active": true, "kinetic_energy": "O 89%", "motion": "stretches Ag–O"}, {"frequency_cm-1": 324, "symmetry": "Au (∥ b)", "relative_intensity": 0, "raman_active": false, "kinetic_energy": "O 91%", "motion": "bends VO₄ groups"}, {"frequency_cm-1": 325, "symmetry": "Bu (⊥ b)", "relative_intensity": 3, "raman_active": false, "kinetic_energy": "O 81%, V 17%", "motion": "bends VO₄ groups"}, {"frequency_cm-1": 365, "symmetry": "Au (∥ b)", "relative_intensity": 0, "raman_active": false, "kinetic_energy": "O 98%", "motion": "bends VO₄ groups"}, {"frequency_cm-1": 378, "symmetry": "Ag", "relative_intensity": null, "raman_active": true, "kinetic_energy": "O 98%", "motion": "bends VO₄ groups"}, {"frequency_cm-1": 420, "symmetry": "Bg", "relative_intensity": null, "raman_active": true, "kinetic_energy": "O 89%", "motion": "bends VO₄ groups"}, {"frequency_cm-1": 423, "symmetry": "Ag", "relative_intensity": null, "raman_active": true, "kinetic_energy": "O 85%", "motion": "bends VO₄ groups"}, {"frequency_cm-1": 425, "symmetry": "Bu (⊥ b)", "relative_intensity": 7, "raman_active": false, "kinetic_energy": "O 89%", "motion": "bends VO₄ groups"}, {"frequency_cm-1": 426, "symmetry": "Au (∥ b)", "relative_intensity": 7, "raman_active": false, "kinetic_energy": "O 87%", "motion": "bends VO₄ groups"}, {"frequency_cm-1": 710, "symmetry": "Bu (⊥ b)", "relative_intensity": 82, "raman_active": false, "kinetic_energy": "O 63%, V 37%", "motion": "stretches V–O antisymmetrically"}, {"frequency_cm-1": 716, "symmetry": "Bg", "relative_intensity": null, "raman_active": true, "kinetic_energy": "O 64%, V 36%", "motion": "stretches V–O antisymmetrically"}, {"frequency_cm-1": 725, "symmetry": "Ag", "relative_intensity": null, "raman_active": true, "kinetic_energy": "O 66%, V 34%", "motion": "stretches V–O antisymmetrically"}, {"frequency_cm-1": 735, "symmetry": "Au (∥ b)", "relative_intensity": 62, "raman_active": false, "kinetic_energy": "O 66%, V 34%", "motion": "stretches V–O antisymmetrically"}, {"frequency_cm-1": 744, "symmetry": "Bu (⊥ b)", "relative_intensity": 100, "raman_active": false, "kinetic_energy": "O 67%, V 33%", "motion": "stretches V–O antisymmetrically"}, {"frequency_cm-1": 782, "symmetry": "Au (∥ b)", "relative_intensity": 2, "raman_active": false, "kinetic_energy": "O 99%", "motion": "stretches V–O symmetrically"}, {"frequency_cm-1": 788, "symmetry": "Ag", "relative_intensity": null, "raman_active": true, "kinetic_energy": "O 99%", "motion": "stretches V–O symmetrically"}, {"frequency_cm-1": 819, "symmetry": "Bg", "relative_intensity": null, "raman_active": true, "kinetic_energy": "O 69%, V 31%", "motion": "stretches V–O antisymmetrically"}]}, "structure": {"cell": {"a": 10.083, "b": 4.986, "c": 10.202, "beta": 115.64}, "sites": [["Ag", "4a", 0, 0, 0], ["Ag", "8f", 0.2378, 0.4528, 0.0945], ["V", "4e", 0, 0.5358, 0.25], ["O", "8f", 0.0931, 0.3329, 0.3979], ["O", "8f", 0.1207, 0.2653, 0.7127]], "relaxed_in": "r²SCAN", "starting_structure": "a measured one from the Crystallography Open Database"}, "measured": ["The measured highest Raman-active phonon that isn't an LO mode is 822 cm⁻¹, at room temperature, by Raman spectroscopy, on a powder (Cruvinel et al., Ceramics International, 2024).", "A measured frequency includes anharmonicity, which a harmonic one leaves out, and a mode that the measurement doesn't see can lie higher."], "ground_state": {"method": "r²SCAN", "program": "dft", "energy_above_hull_meV_per_atom": 0, "magnetic_order": "none"}, "notes_on_the_results": {"notes": ["The second strongest line, at 710 cm⁻¹, is 82% as strong as the strongest, so a small error could make them change places.", "The Born charges, as means over directions and each element's atoms, are 1.24 for Ag, 4.09 for V and −1.95 for O. A line's dipole needn't follow from the mean Born charges, since their principal values run from 0.85 to 1.64 for Ag and from −3.79 to −1.00 for O."]}, "run_times": {"this_property": ["r²SCAN DFPT Γ-point phonons, permittivity and Born charges with their ground state (16 atoms, 120 k-points, further k-points of its own for the field's response): 2.8 min on 16 vCPUs (AMD EPYC)."]}}